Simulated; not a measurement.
{"formula": "RbGd2CuSe4", "space_group": "Cmcm", "property": "infrared spectrum", "method": {"name": "r²SCAN+rVV10, from the harmonic vibrations at Γ and the Born charges, with those charges from Berry phases, and with the electronic permittivity in PBEsol", "program": "dft", "known_error": "In our tests of r²SCAN on 200 measured infrared and Raman lines of 41 crystals, half of the frequencies were within 1.6% and nine in ten within 7%, soft ones worst, but no intensity was compared with a measurement; none of those tests was on a magnet."}, "notes": ["By symmetry, the optical modes are 7Ag + 5B1g + 2B2g + 7B3g, seen in Raman spectra alone; 8B1u + 8B2u + 5B3u, seen in infrared spectra alone; and 3Au, seen in neither.", "Only a few kinds of bond are examined in naming a mode's motion, so it may also stretch others.", "The lines are at their harmonic, transverse frequencies. Stability away from Γ wasn't calculated. Intensities are areas, averaged over directions and for a mole of the formula as it's written. A relative one has the largest as 100, and is null where symmetry forbids the line. Brackets give the direction of the field that is absorbed. Only the main shares of the kinetic energy are given.", "The remaining notes are on the crystal's structure and ground state.", "r²SCAN+rVV10 can choose the wrong magnetic order, or give one to a crystal that really has none."], "caution": "Some of these results are doubtful; see the notes after them.", "values": {"infrared_active_lines": 21, "strongest_line_cm-1": 166, "its_intensity_km_per_mol": 399, "total_intensity_km_per_mol": 1642, "highest_polar_longitudinal_frequency_cm-1": 213, "lines": [{"frequency_cm-1": 29, "symmetry": "B1u (∥ c)", "relative_intensity": 1, "raman_active": false, "kinetic_energy": "Gd 44%, Se 42%"}, {"frequency_cm-1": 39, "symmetry": "Au", "relative_intensity": null, "raman_active": false, "kinetic_energy": "Gd 64%, Se 36%"}, {"frequency_cm-1": 49, "symmetry": "B1g", "relative_intensity": null, "raman_active": true, "kinetic_energy": "Se 34%, Cu 29%, Rb 21%"}, {"frequency_cm-1": 61, "symmetry": "Ag", "relative_intensity": null, "raman_active": true, "kinetic_energy": "Rb 36%, Se 36%, Cu 20%"}, {"frequency_cm-1": 63, "symmetry": "B3u (∥ a)", "relative_intensity": 1, "raman_active": false, "kinetic_energy": "Cu 43%, Se 31%, Gd 20%"}, {"frequency_cm-1": 65, "symmetry": "B3g", "relative_intensity": null, "raman_active": true, "kinetic_energy": "Rb 70%, Gd 20%"}, {"frequency_cm-1": 68, "symmetry": "B2u (∥ b)", "relative_intensity": 1, "raman_active": false, "kinetic_energy": "Se 84%"}, {"frequency_cm-1": 68, "symmetry": "B2g", "relative_intensity": null, "raman_active": true, "kinetic_energy": "Gd 82%, Se 18%"}, {"frequency_cm-1": 69, "symmetry": "B1g", "relative_intensity": null, "raman_active": true, "kinetic_energy": "Gd 57%, Cu 23%, Se 20%"}, {"frequency_cm-1": 73, "symmetry": "B2u (∥ b)", "relative_intensity": 0, "raman_active": false, "kinetic_energy": "Se 50%, Gd 25%, Cu 20%"}, {"frequency_cm-1": 74, "symmetry": "B1u (∥ c)", "relative_intensity": 8, "raman_active": false, "kinetic_energy": "Se 61%, Gd 21%, Rb 18%"}, {"frequency_cm-1": 77, "symmetry": "B3g", "relative_intensity": null, "raman_active": true, "kinetic_energy": "Gd 62%, Rb 19%, Se 18%"}, {"frequency_cm-1": 81, "symmetry": "B1u (∥ c)", "relative_intensity": 0, "raman_active": false, "kinetic_energy": "Rb 55%, Se 30%"}, {"frequency_cm-1": 92, "symmetry": "B3u (∥ a)", "relative_intensity": 0, "raman_active": false, "kinetic_energy": "Rb 76%"}, {"frequency_cm-1": 93, "symmetry": "B1g", "relative_intensity": null, "raman_active": true, "kinetic_energy": "Rb 73%"}, {"frequency_cm-1": 98, "symmetry": "Ag", "relative_intensity": null, "raman_active": true, "kinetic_energy": "Cu 38%, Gd 35%"}, {"frequency_cm-1": 99, "symmetry": "B3g", "relative_intensity": null, "raman_active": true, "kinetic_energy": "Cu 72%, Se 26%"}, {"frequency_cm-1": 100, "symmetry": "B2u (∥ b)", "relative_intensity": 0, "raman_active": false, "kinetic_energy": "Rb 61%, Gd 26%"}, {"frequency_cm-1": 108, "symmetry": "B1u (∥ c)", "relative_intensity": 10, "raman_active": false, "kinetic_energy": "Cu 57%, Gd 28%"}, {"frequency_cm-1": 108, "symmetry": "Ag", "relative_intensity": null, "raman_active": true, "kinetic_energy": "Gd 71%, Se 24%"}, {"frequency_cm-1": 108, "symmetry": "B3g", "relative_intensity": null, "raman_active": true, "kinetic_energy": "Gd 52%, Se 36%"}, {"frequency_cm-1": 117, "symmetry": "B2u (∥ b)", "relative_intensity": 26, "raman_active": false, "kinetic_energy": "Gd 36%, Cu 35%, Rb 19%"}, {"frequency_cm-1": 121, "symmetry": "Ag", "relative_intensity": null, "raman_active": true, "kinetic_energy": "Rb 47%, Gd 33%, Se 20%"}, {"frequency_cm-1": 127, "symmetry": "Au", "relative_intensity": null, "raman_active": false, "kinetic_energy": "Se 82%, Gd 18%"}, {"frequency_cm-1": 127, "symmetry": "B3u (∥ a)", "relative_intensity": 81, "raman_active": false, "kinetic_energy": "Se 82%, Gd 18%"}, {"frequency_cm-1": 138, "symmetry": "Au", "relative_intensity": null, "raman_active": false, "kinetic_energy": "Se 82%, Gd 18%"}, {"frequency_cm-1": 141, "symmetry": "B3u (∥ a)", "relative_intensity": 59, "raman_active": false, "kinetic_energy": "Se 78%, Gd 16%"}, {"frequency_cm-1": 143, "symmetry": "B2g", "relative_intensity": null, "raman_active": true, "kinetic_energy": "Se 82%, Gd 18%"}, {"frequency_cm-1": 145, "symmetry": "B1g", "relative_intensity": null, "raman_active": true, "kinetic_energy": "Se 78%, Gd 16%"}, {"frequency_cm-1": 152, "symmetry": "B1u (∥ c)", "relative_intensity": 23, "raman_active": false, "kinetic_energy": "Se 63%, Gd 36%"}, {"frequency_cm-1": 156, "symmetry": "B1u (∥ c)", "relative_intensity": 5, "raman_active": false, "kinetic_energy": "Se 94%"}, {"frequency_cm-1": 157, "symmetry": "B2u (∥ b)", "relative_intensity": 70, "raman_active": false, "kinetic_energy": "Se 72%, Gd 16%"}, {"frequency_cm-1": 166, "symmetry": "B1u (∥ c)", "relative_intensity": 100, "raman_active": false, "kinetic_energy": "Se 67%, Gd 19%"}, {"frequency_cm-1": 167, "symmetry": "B2u (∥ b)", "relative_intensity": 15, "raman_active": false, "kinetic_energy": "Se 79%"}, {"frequency_cm-1": 170, "symmetry": "B3g", "relative_intensity": null, "raman_active": true, "kinetic_energy": "Se 52%, Gd 46%"}, {"frequency_cm-1": 170, "symmetry": "Ag", "relative_intensity": null, "raman_active": true, "kinetic_energy": "Se 69%, Gd 21%"}, {"frequency_cm-1": 173, "symmetry": "B2u (∥ b)", "relative_intensity": 1, "raman_active": false, "kinetic_energy": "Se 79%"}, {"frequency_cm-1": 179, "symmetry": "B3u (∥ a)", "relative_intensity": 6, "raman_active": false, "kinetic_energy": "Se 64%, Cu 35%", "motion": "stretches Cu–Se"}, {"frequency_cm-1": 179, "symmetry": "Ag", "relative_intensity": null, "raman_active": true, "kinetic_energy": "Se 48%, Gd 29%, Cu 22%"}, {"frequency_cm-1": 179, "symmetry": "B1g", "relative_intensity": null, "raman_active": true, "kinetic_energy": "Se 64%, Cu 35%", "motion": "stretches Cu–Se"}, {"frequency_cm-1": 192, "symmetry": "B3g", "relative_intensity": null, "raman_active": true, "kinetic_energy": "Se 78%, Cu 21%", "motion": "stretches Cu–Se"}, {"frequency_cm-1": 193, "symmetry": "Ag", "relative_intensity": null, "raman_active": true, "kinetic_energy": "Se 91%", "motion": "stretches Cu–Se"}, {"frequency_cm-1": 197, "symmetry": "B3g", "relative_intensity": null, "raman_active": true, "kinetic_energy": "Se 81%, Gd 18%"}, {"frequency_cm-1": 200, "symmetry": "B1u (∥ c)", "relative_intensity": 0, "raman_active": false, "kinetic_energy": "Se 88%", "motion": "stretches Cu–Se"}, {"frequency_cm-1": 209, "symmetry": "B2u (∥ b)", "relative_intensity": 3, "raman_active": false, "kinetic_energy": "Se 72%, Gd 20%", "motion": "stretches Cu–Se"}]}, "structure": {"cell": {"a": 4.139, "b": 14.245, "c": 14.341}, "sites": [["Rb", "4c", 0, 0.1089, 0.25], ["Gd", "8f", 0, 0.3655, 0.0627], ["Cu", "4c", 0, 0.8372, 0.25], ["Se", "4a", 0, 0, 0], ["Se", "4c", 0, 0.4293, 0.25], ["Se", "8f", 0, 0.2633, 0.6117]], "relaxed_in": "r²SCAN+rVV10", "starting_structure": "a measured one from the Crystallography Open Database"}, "ground_state": {"method": "r²SCAN+rVV10", "program": "dft", "energy_above_hull_meV_per_atom": 0, "magnetic_order": "antiferromagnetic"}, "notes_on_the_results": {"notes": ["HSE06 gave no electronic permittivity. The response to a field didn't converge with the k-points of our usual mesh, and no finer one was run. So PBEsol stood in for HSE06. In our tests PBEsol+U's value was 8 to 34% above HSE06's in seven magnets, and 81% in one with a narrow gap, so it doesn't compare well with another crystal's in HSE06.", "The second strongest line, at 127 cm⁻¹, is 81% as strong as the strongest, so a small error could make them change places.", "The Born charges, as means over directions and each element's atoms, are 1.22 for Rb, 4.00 for Gd, 0.47 for Cu and −2.42 for Se. A line's dipole needn't follow from the mean Born charges, since their principal values run from −3.65 to −1.20 for Se.", "The remaining notes are on the crystal's structure and ground state.", "At its size, the gap in r²SCAN+rVV10 is typically 20 to 40% too narrow, by our tests, and can be under half the real one."]}, "run_times": {"this_property": ["r²SCAN+rVV10 finite-difference Γ-point phonons with their ground state (16 atoms, 80 k-points, spin-polarised): 16 min on 16 vCPUs (AMD EPYC).", "r²SCAN+rVV10 single point with Berry-phase polarisation, 20 runs (16 atoms, 243 k-points, spin-polarised): 47 s to 3.0 min each on 16 vCPUs, summing to 34 min.", "HSE06 single point (16 atoms, 24 k-points, spin-polarised): 1.9 min on 16 vCPUs (AMD EPYC).", "HSE06 DFPT permittivity and Born charges with their ground state (16 atoms, 24 k-points, spin-polarised): 54 min on 32 vCPUs (AMD EPYC).", "PBEsol single point, 2 runs (16 atoms, spin-polarised): 28 s (24 k-points) and 68 s (96 k-points) on 4 vCPUs (AMD EPYC).", "PBEsol single point with band energies, 2 runs (16 atoms, 96 k-points, spin-polarised): 27 s (bands at 8 k-points) and 49 s (bands at 84 k-points) on 16 vCPUs (AMD EPYC).", "PBEsol DFPT permittivity and Born charges with their ground state (16 atoms, 80 k-points, further k-points of its own for the field's response, spin-polarised): 4.8 min on 16 vCPUs (AMD EPYC).", "Together these used 44 vCPU-hours."]}}